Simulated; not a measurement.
{"material": "A monolayer of SnS, of SnS's type, at +1% biaxial strain", "series": ["A monolayer of SnS: the biaxial strain changes"], "method": "Plane-wave PAW DFT in VASP, with static nuclei and a dipole correction, for a free-standing layer. It's relaxed in r²SCAN+rVV10 at 500 eV and 10×10 k-points, and everything is relaxed again in each of r²SCAN, PBEsol and LDA. The strain is from each method's own relaxed lattice (positive is tensile), and is held. No larger cell was tried, so an antipolar or other form could lie lower. HSE06 gives single points on the r²SCAN+rVV10 structures, at 350 eV and 8×8 k-points. Levels are generalised Kohn–Sham ones, on the mesh and the lines of symmetry, or for HSE06 on its mesh and at the main method's edges and valleys. Spin–orbit coupling is left out unless it's named, and starts with spin were tried in r²SCAN+rVV10. The layer's type of structure is assumed, and it may never have been made in that form. The polar form is tested by shaking it and relaxing it again without symmetry, in one cell. A reversal is the same in every cell, on the polar form's lattice. Its path is a climbing-image elastic band without symmetry, by way of the lowest of several forms that lie midway between the polarities. Any other of those that lies under that band's top gets a band too, and the lowest top, to within 1%, is the barrier. It's tested for a lower way beside it, by its curvatures or, if it's a midway form, by a shake. HSE06's barrier is only the highest of its energies at the summits and wells of r²SCAN+rVV10's path, and not its own saddle's. Real layers switch by nuclei and moving walls, so the barrier gives no coercive field or Curie temperature. The FFT grids are set by hand, so that compared runs share them, and VASP warns wherever one is under its accurate size.", "definitions": "The layer has two puckered planes, in a rectangular cell of 4 atoms. Its polar shift is the metals' along x (armchair), against the chalcogens that they face across the layer. The polarisation is the dipole per area, from Berry phases on the straight way from no shift, and the effective charge is a metal's share of that dipole over the shift. The barrier is the top of the path over the polar form, with that form's lattice held.", "known_errors": ["Against measurements, r²SCAN+rVV10's mean absolute error, as a share of their mean, is 0.4% for lattice constants (16 values; 8% in changes between like cases, with 15 of 16 the right way; mark met); 21% for polar displacements in the types of NbOI₂ and CuInP₂S₆ (8 values, mostly too low; 33% in changes between like cases, with 5 of 5 the right way; mark missed); 5% for the metals' pairing in NbOI₂'s type (3 values, mostly too high; 16% in changes between like cases, with 3 of 3 the right way; mark met); and it's right on whether one cell is polar, antipolar or centred for 17 of 17 compounds (mark met). The marks are our own, and were set beforehand. Nearly all those measurements are of bulk crystals, and some at room temperature. They don't include the lattices of SnS, SnSe, GeS or GeSe, on which the methods differ far more.", "Polarisations and barriers weren't checked against measurements. In an early sample of these monolayers, r²SCAN+rVV10's barriers differ from the RPA's by 4.6% (4 cases, mostly above, and 8% at worst). A barrier depends steeply on the lattice. Repeats with other shakes and four times the search found no lower form, and moved the relaxed barriers by up to 0.2 meV a cell in SnS, GeSe and In₂Se₃, and 2.5 meV (0.9%) in CuInP₂S₆.", "In an early sample, Quantum ESPRESSO differs from VASP by 0.1% (2 cases, mostly below, and 0.8% at worst) in the polarisation, and 3.0% (2 cases, and 47% at worst) in the barrier. Each such percentage is the sum of the differences' sizes over the sum of the values'. A later case can differ by more than the sample's worst.", "Band edges and gaps weren't checked against measurements. These methods' gaps, HSE06's included, are usually under a free layer's quasiparticle gap."], "verdict": {"r²SCAN+rVV10": "The polar form is a local minimum.", "r²SCAN": "The polar form is a local minimum.", "PBEsol": "The polar form is a local minimum.", "LDA": "The polar form is a local minimum.", "methods_agree_on_whether_it_has_a_stable_polar_form": "yes"}, "form_relaxed_from_a_polar_start": {"r²SCAN+rVV10": {"lattice_A": [4.379, 4.004], "thickness_A": 2.94, "polar_shift_A": 0.458}, "r²SCAN": {"lattice_A": [4.53, 3.986], "thickness_A": 2.92, "polar_shift_A": 0.543}, "PBEsol": {"lattice_A": [4.129, 4.085], "thickness_A": 2.8, "polar_shift_A": 0.2}, "LDA": {"lattice_A": [4.068, 4.041], "thickness_A": 2.82, "polar_shift_A": 0.165}, "r²SCAN+rVV10_bonds_A": ["Sn: 1 S at 2.57, 2 S at 2.68, 2 S at 3.34"], "tension_along_x_and_y_N_per_m": {"r²SCAN+rVV10": [0.3, 0.56], "r²SCAN": [0.28, 0.53], "PBEsol": [0.44, 0.63], "LDA": [0.44, 0.59]}, "polarisation_pC_per_m": {"r²SCAN+rVV10": 350.0, "r²SCAN": 389.0, "PBEsol": 179.0, "LDA": 156.0, "HSE06": 348.0}, "effective_charge_e": {"r²SCAN+rVV10": 4.2, "r²SCAN": 4.0, "PBEsol": 4.7, "LDA": 4.8, "HSE06": 4.2}, "gap_eV": {"r²SCAN+rVV10": 1.93, "r²SCAN": 1.984, "PBEsol": 1.282, "PBEsol with spin–orbit coupling": 1.245, "LDA": 1.247, "HSE06": 2.281}, "valence_and_conduction_edges_against_the_vacuum_above_eV": {"r²SCAN+rVV10": [-4.991, -3.061], "r²SCAN": [-5.064, -3.08], "PBEsol": [-4.541, -3.259], "PBEsol with spin–orbit coupling": [-4.544, -3.299], "LDA": [-4.667, -3.42], "HSE06": [-5.174, -2.893]}, "their_places": {"r²SCAN+rVV10": ["Γ", "0.80 of the way from Γ to Y"], "PBEsol with spin–orbit coupling": ["0.80 of the way from Γ to X", "0.80 of the way from Γ to Y"], "HSE06": ["Γ", "0.80 of the way from Γ to Y"]}}, "other_forms'_energies_on_that_lattice_meV_per_cell": {"with no polar shift": {"r²SCAN+rVV10": 152.56, "r²SCAN": 270.24, "PBEsol": 7.25, "LDA": 3.8, "HSE06": 142.08}, "with the shift turned along y": {"r²SCAN+rVV10": 132.86, "r²SCAN": 242.19, "PBEsol": 3.94, "LDA": 1.82}, "with the cell's two metals shifted opposite ways": {"r²SCAN+rVV10": 81.9, "r²SCAN": 104.14, "PBEsol": "relaxes to no shift", "LDA": "relaxes to no shift"}, "relaxed from a start with the two planes slid opposite ways, and the metals close together between the chalcogens": {"r²SCAN+rVV10": 366.41, "r²SCAN": 293.07, "PBEsol": 415.66, "LDA": 453.82}}, "reversal_with_the_lattice_held": {"barrier_meV_per_cell": {"r²SCAN+rVV10": 111.25, "r²SCAN": 182.59, "PBEsol": 4.01, "LDA": 2.13, "HSE06": 103.07}, "methods_agree_that_the_top_is_above_the_polar_form": "yes", "route": {"r²SCAN+rVV10": "By the form with the cell's two metals shifted opposite ways, with a top on each side of that.", "r²SCAN": "By the form with the cell's two metals shifted opposite ways, with a top on each side of that.", "PBEsol": "By the form with the shift turned along y, which is its top to within 0.5 meV.", "LDA": "By the form with the shift turned along y, which is its top to within 0.5 meV."}, "r²SCAN+rVV10_path": {"note": "The second half is the first one's image.", "distance_over_all_atoms_A": [0.0, 0.13, 0.33, 0.5, 0.71, 0.86], "energy_meV_per_cell": [0.0, 19.8, 87.8, 111.3, 90.8, 81.9], "polar_shift_A": [0.46, 0.39, 0.25, 0.13, 0.03, 0.0], "bonds_at_the_top_A": ["Sn: 1 S at 2.54, 1 S at 2.77, 1 S at 2.93, 1 S at 3.06, 1 S at 3.21", "Sn: 1 S at 2.56, 1 S at 2.71, 1 S at 2.75, 1 S at 3.25, 1 S at 3.28"], "largest_force_left_at_the_top_eV_per_A": 0.003}}, "r²SCAN+rVV10_structure_relaxed_from_a_polar_start": {"cell_A": [[4.3792, 0.0, 0.0], [0.0, 4.0044, 0.0], [0.0, 0.0, 17.0]], "fractional_positions": {"Sn": "0.0977 0.0000 0.5864; 0.5977 0.5000 0.4136", "S": "0.4932 0.5000 0.5623; 0.9932 0.0000 0.4377"}}, "run_times": ["r²SCAN+rVV10 relaxation in VASP, 3 runs (4 atoms): 410 to 1,069 s each on 16 vCPUs (AMD EPYC, Intel Xeon).", "r²SCAN+rVV10 relaxation in VASP, 6 runs (4 atoms): 214 to 1,038 s each on 8 vCPUs (AMD EPYC, Intel Xeon).", "r²SCAN+rVV10 single point and bands in VASP (4 atoms): 128 s on 16 vCPUs (AMD EPYC).", "r²SCAN+rVV10 elastic band in VASP (4 atoms): 1,798 s on 32 vCPUs (Intel Xeon).", "r²SCAN+rVV10 Berry phases in VASP (4 atoms): 699 s on 16 vCPUs (AMD EPYC).", "r²SCAN relaxation in VASP, 6 runs (4 atoms): 211 to 527 s each on 8 vCPUs (AMD EPYC, Intel Xeon).", "r²SCAN single point and bands in VASP (4 atoms): 129 s on 16 vCPUs (AMD EPYC).", "r²SCAN relaxation in VASP, 2 runs (4 atoms): 374 to 390 s each on 16 vCPUs (AMD EPYC).", "r²SCAN elastic band in VASP (4 atoms): 1,713 s on 32 vCPUs (AMD EPYC).", "r²SCAN Berry phases in VASP (4 atoms): 326 s on 16 vCPUs (Intel Xeon).", "PBEsol relaxation in VASP, 8 runs (4 atoms): 101 to 409 s each on 8 vCPUs (AMD EPYC, Intel Xeon).", "PBEsol single point and bands in VASP (4 atoms): 88 s on 16 vCPUs (AMD EPYC).", "PBEsol single point and bands with spin–orbit coupling in VASP (4 atoms): 289 s on 32 vCPUs (AMD EPYC).", "PBEsol elastic band in VASP (4 atoms): 645 s on 32 vCPUs (AMD EPYC).", "PBEsol Berry phases in VASP (4 atoms): 192 s on 16 vCPUs (AMD EPYC).", "LDA relaxation in VASP, 8 runs (4 atoms): 104 to 416 s each on 8 vCPUs (AMD EPYC, Intel Xeon).", "LDA single point and bands in VASP (4 atoms): 75 s on 16 vCPUs (AMD EPYC).", "LDA elastic band in VASP (4 atoms): 560 s on 32 vCPUs (AMD EPYC).", "LDA Berry phases in VASP (4 atoms): 170 s on 16 vCPUs (AMD EPYC).", "HSE06 single point in VASP, 4 runs (4 atoms): 596 to 1,548 s each on 32 vCPUs (AMD EPYC).", "r²SCAN+rVV10 single points with spin in VASP (4 atoms): 428 s on 16 vCPUs (AMD EPYC).", "r²SCAN+rVV10 single points with spin in VASP (4 atoms): 423 s on 8 vCPUs (Intel Xeon).", "HSE06 Berry phases in VASP (4 atoms): 1,141 s on 16 vCPUs (AMD EPYC)."]}